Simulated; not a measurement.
{"property": "how strain changes a point defect's energies", "host": "B20 CoSi", "formula": "CoSi", "defect": "Zr on a site of Co", "symbol": "Zr_Co", "method": "Plane-wave PAW DFT, in a supercell of 128 sites with 4×4×4 k-points, Methfessel–Paxton smearing of 0.2 eV and the defect's own symmetry, at 0 K and without vibrations, dispersion or spin–orbit coupling. It started on that site and was rattled and relaxed, and no other site was searched. PBEsol relaxed the atoms to 0.005 eV/Å without strain, and to 0.01 at each strain of the series. r²SCAN and RPBE each moved the atoms again, without strain. Each method has its own lattice and elastic constants, and its cutoff's middle is 390 eV in PBEsol, 570 eV in r²SCAN and 390 eV in RPBE. Each relaxed cell was searched for lower electronic states of that symmetry. A strained one starts from the unstrained structure and magnetic order, so another form may come lower under strain. Dipoles come from the stress less the perfect supercell's, averaged over the defect's own symmetry.", "known_error": "On about 4×4×4 k-points the main method (PBEsol, or RPBE in Fe, Co and Ni) missed 63 measured volumes of solutes and vacancies in elemental metals by just over 25% of their mean size on average, with every clear sign right, which narrowly fails a mark that was set beforehand. It was worst in iron and for both vacancies that were checked, whose contractions came out about twice the measured ones. No compound was checked. The series' departures from straight lines depend on the k-mesh, and are unsure.", "definitions": "Strain and stress are positive in tension. The conventional cell's a lies along x and its b in the plane of x and y, and tensors are listed as xx, yy, zz, yz, xz and xy. The elastic dipole is minus the formation energy's slope in the strain, with the atoms' chemical potentials fixed. The relaxation volume is that energy's slope in the pressure, where 1 Å³ is 6.24 meV/GPa. It's the crystal's change of volume at a fixed number of sites. An atom's listed neighbours are only its nearest, and may leave out bonds that are over about a tenth longer. Under biaxial strain the crystal is a film on the named plane with a free face, and under uniaxial stress a bar along the named direction with free sides, both by linear elasticity.", "notes": [], "host_crystal": {"space_group": "P2_13", "a_b_c_Å": {"PBEsol": [4.385, 4.385, 4.385], "r²SCAN": [4.382, 4.382, 4.382], "RPBE": [4.458, 4.458, 4.458]}, "volume_per_atom_Å3": {"PBEsol": 10.54, "r²SCAN": 10.52, "RPBE": 11.08}, "bulk_modulus_GPa": {"PBEsol": 241, "r²SCAN": 246, "RPBE": 208}, "elastic_constants_in_PBEsol_GPa": {"C11": 406, "C12": 159, "C44": 131}}, "structure_in_PBEsol": {"point_group_within_0.04_Å": "3", "in_words": "One Zr has 7 Si at 2.49 to 2.62 Å and 6 Co at 2.61 to 2.71 Å, and lies on a site of Co, which in the perfect crystal has 7 neighbours at a mean 2.35 Å.", "nearest_atoms_Å": ["Zr 0.00 0.00 0.00", "Si -1.44 -1.44 -1.44", "Si 0.03 0.87 -2.39", "Si 0.87 -2.39 0.03", "Si -2.39 0.03 0.87", "Co 2.10 0.90 -1.26", "Co 0.90 -1.26 2.10", "Co -1.26 2.10 0.90", "Si 2.44 0.04 0.95", "Si 0.04 0.95 2.44", "Si 0.95 2.44 0.04", "Co 0.89 -1.31 -2.20", "Co -2.20 0.89 -1.31", "Co -1.31 -2.20 0.89"]}, "change_in_the_cell's_moment_μB": {"PBEsol": 0.0, "r²SCAN": 2.2, "RPBE": 0.0}, "guest's_moment_μB": {"PBEsol": 0.0, "r²SCAN": 0.2, "RPBE": 0.0}, "Bader_charges_and_volumes_in_PBEsol": "Zr +1.20 e and 11.6 Å³; the perfect host's Co -0.54 e and 11.1 Å³; the perfect host's Si +0.54 e and 10.0 Å³", "elastic_dipole_eV": {"PBEsol": [25.1, 25.1, 25.1, 2.5, 2.5, 2.5], "r²SCAN": [27.5, 27.5, 27.5, 2.8, 2.8, 2.8], "RPBE": [23.2, 23.2, 23.2, 2.2, 2.2, 2.2]}, "relaxation_volume_Å3": {"PBEsol": 16.7, "r²SCAN": 17.8, "RPBE": 17.9}, "slopes_of_the_formation_energy": {"meV_per_%_of_biaxial_strain": {"(0 0 1)": {"PBEsol": -306, "r²SCAN": -339, "RPBE": -279}}, "meV_per_%_of_strain_under_uniaxial_stress": {"[1 0 0]": {"PBEsol": -110, "r²SCAN": -122, "RPBE": -100}}}, "agreement_of_the_methods": "Each of the defect's volumes and slopes has 3 methods. Of the 3 that aren't close to zero, they agree on every sign, and their range is a median 18% of the largest size.", "series_in_PBEsol": {"hydrostatic_pressure": {"volume_change_%": [-1.5, 0.0, 1.5], "pressure_GPa": [3.76, 0.0, -3.48], "defect": {"change_in_formation_energy_meV": [383, 0, -371], "mean_distance_from_Zr_to_its_7_nearest_Si_Å": [2.556, 2.571, 2.585]}}, "biaxial_strain_on_(0 0 1)": {"strain_%": [-2.0, -1.0, 0.0, 1.0, 2.0], "stress_GPa": [-9.63, -4.6, 0.0, 4.21, 8.05], "volume_change_per_unit_strain": 1.22, "defect": {"change_in_formation_energy_meV": [635, 312, 0, -299, -586], "mean_distance_from_Zr_to_its_7_nearest_Si_Å": [2.547, 2.559, 2.571, 2.583, 2.595]}}, "uniaxial_stress_along_[1 0 0]": {"strain_%": [-1.0, 0.0, 1.0], "stress_GPa": [-3.31, 0.0, 3.02], "volume_change_per_unit_strain": 0.44, "defect": {"change_in_formation_energy_meV": [111, 0, -108], "mean_distance_from_Zr_to_its_7_nearest_Si_Å": [2.566, 2.571, 2.575]}}}, "run_times": ["PBEsol relaxation, in the DFT code (128 atoms): 73 s on 32 vCPUs (AMD EPYC).", "PBEsol relaxation and search for lower states of the perfect supercell, in the DFT code (128 atoms): 75 s on 32 vCPUs (AMD EPYC).", "PBEsol relaxation and search for lower states, in the DFT code (128 atoms): 285 s on 32 vCPUs (Intel Xeon).", "PBEsol relaxations and searches for lower states under strain of the perfect supercell, in the DFT code, 3 runs (128 atoms): 165 to 366 s each on 32 vCPUs (AMD EPYC).", "PBEsol relaxations and searches for lower states under strain, in the DFT code, 3 runs (128 atoms): 618 to 2,147 s each on 32 vCPUs (AMD EPYC, Intel Xeon).", "r²SCAN relaxation and search for lower states of the perfect supercell, in the DFT code (128 atoms): 139 s on 32 vCPUs (AMD EPYC).", "r²SCAN relaxation and search for lower states, in the DFT code (128 atoms): 1,074 s on 32 vCPUs (AMD EPYC).", "RPBE relaxation and search for lower states of the perfect supercell, in the DFT code (128 atoms): 73 s on 32 vCPUs (AMD EPYC).", "RPBE relaxation and search for lower states, in the DFT code (128 atoms): 246 s on 32 vCPUs (AMD EPYC)."]}